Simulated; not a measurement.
{"formula": "Bi2NiO6", "space_group": "Pnnm", "property": "relaxed structure and formation energy", "method": {"name": "r²SCAN+U (U = 2.4 eV on Ni)", "program": "dft", "known_error": "On oxides and halides with a U in our tests, it missed measured formation enthalpies by 0.03 eV per atom and volumes by 1% on average. Its competing phases and elements may have used any of our builds. Put on one zero, their energies agreed within 0.13 meV per atom in nine of ten, but about one magnetic run in fifty ended in another state."}, "notes": ["A learned potential took the relaxation's first steps, and DFT finished it. No distortion of lower symmetry was looked for, except any that an order of spins or orbitals brings, so the crystal may be unstable against one.", "The values with spin–orbit coupling rest on a further run, with no atom moved and the spins started along c. All the others leave it out. In our tests on four compounds of Pb, formation energies lay 0.12 eV per atom below measured enthalpies on average without the coupling, and 0.03 below with it.", "The hull is built from a list of measured and predicted phases of these elements, in the same method. Most of those were relaxed by a learned potential and then loosely by DFT, which in a few left the potential's cell as it was.", "The energies of the metals with a U, and of O₂, F₂ and Cl₂, each have a shift that is fitted to measured formation enthalpies.", "A label such as O1 counts that element's sites, in the structure's order.", "The formation energy is relative to rhombohedral Bi, Ni's fitted energy and O₂'s fitted energy.", "Its gap is called direct or indirect in the zone of the magnetic cell, which is twice as large as the crystal's primitive cell and folds its bands.", "In our tests on oxides of divalent Mn or Ni, the gap in r²SCAN with a U was mostly too narrow, by up to 1.8 eV.", "r²SCAN+U can choose the wrong magnetic order, or give one to a crystal that really has none."], "caution": "Some of these results are doubtful; see the notes after them.", "values": {"formation_energy_eV_per_atom": -1.031, "energy_above_hull_meV_per_atom": 45, "band_gap_eV": 0.23, "gap_is_direct": false, "least_direct_gap_eV": 0.3, "density_g_per_cm3": 8.02, "volume_Å3_per_atom": 13.18, "magnetic_order": "antiferromagnetic", "kind_of_order_is_decided_in_this_method": true, "net_moment_μB_per_formula_unit": 0.0, "formation_energy_with_spin_orbit_eV_per_atom": -0.927, "band_gap_with_spin_orbit_eV": 0.23, "dimensions_of_bonding": 3, "is_polar": false, "nearest_neighbours_Å": {"Ni–O": 1.99, "Bi–O": 2.08}, "neighbours": {"Bi": "6 O (2 at 2.08, 2 at 2.15 and 2 at 2.16 Å) [BiO₆ octahedron, angles 77 to 100°]", "Ni": "6 O (2 at 1.99 and 4 at 2.05 Å) [NiO₆ octahedron, angles 83 to 97°]", "O1": "1 Ni at 1.99 Å and 2 Bi at 2.16 Å", "O2": "1 Ni at 2.05 Å and 2 Bi at 2.08 and 2.15 Å"}, "shortest_distances_of_other_pairs_Å": {"Bi–Ni": 3.18, "Bi–Bi": 3.34}, "lowest_mixture_of_other_formulas": [{"formula": "BiO2", "space_group": "C2/c", "share_of_atoms": 0.667, "formation_energy_eV_per_atom": -1.199, "structure_is_from": "the Materials Project"}, {"formula": "Ni7O8", "space_group": "Fm-3m", "share_of_atoms": 0.238, "formation_energy_eV_per_atom": -1.166, "structure_is_from": "our own calculations"}, {"formula": "O2", "share_of_atoms": 0.095}], "energy_above_that_mixture_meV_per_atom": 45}, "structure": {"cell": {"a": 4.893, "b": 5.418, "c": 8.948}, "sites": [["Bi", "4e", 0, 0, 0.1867], ["Ni", "2c", 0, 0.5, 0], ["O", "4g", 0.1968, 0.178, 0], ["O", "8h", 0.2313, 0.6646, 0.1632]], "relaxed_in": "r²SCAN+U (U = 2.4 eV on Ni)", "before_relaxation": {"source": "a calculated one from the Alexandria database", "space_group": "Pnnm", "cell": {"a": 4.979, "b": 5.504, "c": 9.095}, "sites": [["Bi", "4e", 0, 0, 0.1867], ["Ni", "2c", 0, 0.5, 0], ["O", "4g", 0.1956, 0.18, 0], ["O", "8h", 0.2316, 0.6649, 0.1616]]}}, "notes_on_the_results": {"notes": ["Through its 6 O, Bi shares edges with 1 Bi and 2 Ni, and corners with 4 Bi (Bi–O–Bi 129°) and 2 Ni. Through its 6 O, Ni shares edges with 4 Bi, and corners with 4 Bi.", "Another structure of this formula, one from the Materials Project in space group P4_2/mnm, lies 32 meV per atom below the crystal. That structure has a formation energy of −1.064 eV per atom and 12.6 Å³ per atom, and is listed with 18 atoms in its primitive cell. On its own mesh of k-points, that structure's gap is 0.1 eV in r²SCAN+U (a full calculation may find another magnetic order, and a gap that differs by about 1 eV).", "Occupations of the d shells' natural orbitals, out of 1 for each spin, with U = 2.4 eV on Ni: Ni, majority 1.00, 0.99 × 2, 0.98, 0.97 and minority 1.00, 0.98 × 2, 0.18, 0.15.", "The electrons with a U may settle in several states, and this is the lowest that a search found in this cell.", "Spin–orbit coupling changes the gap by at most a third, and on average narrows the direct gaps by under a third of the least one, so the bands are taken not to be inverted by it. Its band edges weren't searched for again with spin–orbit coupling, so its gap with that may be too wide."]}, "run_times": {"relaxation_and_ground_state": ["The learned potential PET-OMat, first guess at the structure, which DFT may not use (18 atoms): 9 s on 4 vCPUs (AMD EPYC).", "r²SCAN+U single point, 5 runs: from 11 s (18 atoms, 36 k-points, spin-polarised) to 28 s (36 atoms, 12 k-points, spin-polarised, light settings) on 4 vCPUs (AMD EPYC), summing to 94 s.", "r²SCAN+U single point, 14 runs: from 7 s (18 atoms, 120 k-points, spin-polarised, light settings) to 2.0 min (36 atoms, 192 k-points, spin-polarised) on 16 vCPUs, summing to 5.5 min.", "r²SCAN+U search for the lowest filling of the orbitals, 2 runs (spin-polarised, light settings): 23 s (36 atoms, 8 k-points) and 31 s (18 atoms, 12 k-points) on 4 vCPUs (AMD EPYC).", "r²SCAN+U relaxation, 4 runs: from 9 s (18 atoms, 150 k-points, 2 steps) to 1.7 min (36 atoms, 192 k-points, spin-polarised, 4 steps) on 16 vCPUs (AMD EPYC), summing to 2.4 min.", "r²SCAN+U single point with band energies, 3 runs (36 atoms, spin-polarised): from 26 s (24 k-points, bands at 12 k-points) to 1.9 min (192 k-points, bands at 68 k-points) on 16 vCPUs (AMD EPYC), summing to 3.6 min.", "r²SCAN+U+SOC single point with band energies (36 atoms, 24 k-points, bands at 12 k-points): 4.9 min on 16 vCPUs (AMD EPYC).", "Together these used 4.6 vCPU-hours."]}}